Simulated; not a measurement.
{"material": "amorphous Si₂₉Sn₂₉In₂₆Zn₁₆ oxide", "family": "amorphous oxide semiconductors", "design": {"base": "In", "second": "Sn", "second_percent": 29, "third": "Zn", "third_percent": 16, "fourth": "Si", "fourth_percent": 29}, "nominal_atomic_percent": {"In": 9.59, "O": 63.1, "Si": 10.7, "Sn": 10.7, "Zn": 5.9}, "method": "One cell of this glass, which learned potentials quenched from the melt and DFT then relaxed. One cell's values scatter about the glass's. Springs kept the hot anions from pairing. So fast a quench leaves more disorder than a real glass has, and the composition may really crystallise or unmix. VASP then calculated the cells in r²SCAN+rVV10 at one k-point, without spin. A cell counts as relaxed if no force is over 0.15 eV/Å. A learned potential proposes how the ions follow a strain or a field, and directions in which it slides are pinned. That can leave one cell's modulus a fifth too high. The moduli are Voigt's averages, an upper bound. Neighbours are counted within 1.32 times the cation's usual distance to its three nearest anions, and their means are over the cations. The mean bond length averages each kind of bond's median. The formation energy is from the elements' crystals and molecules, whose runs had their own cutoff and k-meshes, with no correction. The electrons' responses are plain r²SCAN's. ε∞ is from our DFT code, by perturbation theory on a 3×3×3 mesh, with the cells as VASP had relaxed them. The ions' part of κ is VASP's, with Born charges from a finite field at one k-point. The spectrum is VASP's, of independent electrons on a 3×3×3 mesh, with the empty bands raised by HSE06's shift. Tauc's line is fitted where α is 30,000 to 200,000 per cm, and no gap is given where it ends well below the cells' lowest transitions. The index is at 633 nm, from our DFT code's ε∞, with that spectrum's dispersion.", "check_against_measurements": {"summary": "Against measurements on dense films and bulk glasses of oxides and oxynitrides, this method's mean error, and its root-mean-square error in a change, were: density 1% low and 5% (45 cases); Young's modulus 18% low and 21% (29 cases); index 1% high and 3% (34 cases); dielectric constant κ 3% low and 37% (76 cases); Tauc gap 13% low and 23% (31 cases, and 1 with no value). Over amorphous materials of all sorts, they were 1% high and 2% for 50 bond lengths, and 1% high and 13% for 53 coordination numbers. No formation energy or thermal conductivity was compared. Those cases had ε∞ from VASP's finite field at one k-point, so the index and κ with our DFT code's ε∞ haven't been compared with measurements.", "properties": {"density": {"bar": "met", "least_change_taken_as_resolved": "12%"}, "Young's modulus": {"bar": "missed, with an error in a change of 21% (23% among films), against a bar of 11% and 64% for predicting no change", "least_change_taken_as_resolved": "26%"}, "refractive index": {"bar": "missed, with an error in a change of 4.1% among films, against a bar of 3.5% and 19% for predicting no change", "least_change_taken_as_resolved": "7%"}, "dielectric constant κ": {"bar": "missed, with an error in a change of 37% (45% among films), against a bar of 15% and 90% for predicting no change", "least_change_taken_as_resolved": "57%"}, "mean bond length": {"bar": "missed, with an error in a change of 2.7% among films, against a bar of 2% and 22% for predicting no change", "least_change_taken_as_resolved": "4%"}, "mean coordination number": {"bar": "missed, with an error in a change of 13% (15% among films), against a bar of 10% and 69% for predicting no change", "least_change_taken_as_resolved": "17%"}}}, "atoms_in_the_cell": {"In": 10, "O": 65, "Si": 11, "Sn": 11, "Zn": 6}, "density_g_per_cm3": 5.298, "youngs_modulus_gpa": 101.468, "mean_coordination": 5.053, "mean_bond_length_angstrom": 1.982, "formation_energy_ev_per_atom": -2.098, "static_dielectric_constant": 13.372, "refractive_index": 1.92, "bulk_modulus_gpa": 99.452, "shear_modulus_gpa": 38.147, "electronic_dielectric_constant": 3.567, "hse06_gap_between_levels_at_gamma_ev": 2.955, "failures": [], "structure_from_the_learned_potential": {"cubic_cell_side_angstrom": 10.973, "positions_angstrom": {"In": [[7.127, 7.831, 0.411], [4.622, 9.856, 9.66], [0.936, 1.032, 3.794], [0.464, 7.469, 5.758], [10.18, 1.938, 9.806], [8.397, 4.559, 10.322], [3.41, 2.247, 5.343], [6.695, 0.855, 5.748], [3.797, 7.168, 0.237], [7.892, 8.983, 7.676]], "O": [[2.895, 10.946, 9.946], [5.234, 8.913, 0.564], [4.735, 0.514, 5.482], [5.892, 3.171, 5.711], [1.189, 9.436, 8.157], [9.945, 6.349, 6.963], [3.741, 9.472, 7.423], [5.513, 6.311, 10.661], [1.722, 8.949, 5.041], [6.265, 5.281, 4.129], [3.213, 8.149, 9.495], [6.221, 8.52, 8.957], [3.626, 3.146, 7.211], [6.662, 1.545, 7.763], [10.63, 3.77, 6.54], [0.656, 10.42, 2.459], [7.104, 1.078, 1.669], [1.386, 2.117, 9.621], [7.406, 7.015, 7.14], [9.637, 3.764, 8.844], [4.825, 2.929, 9.619], [10.416, 0.204, 5.118], [7.677, 6.721, 2.051], [3.64, 4.846, 5.1], [2.184, 7.228, 7.225], [4.278, 0.189, 1.397], [3.017, 1.566, 3.405], [0.309, 8.208, 0.89], [7.597, 3.51, 3.316], [4.575, 7.919, 5.244], [8.26, 10.585, 8.834], [2.081, 1.499, 1.041], [10.377, 1.094, 7.808], [3.547, 9.775, 3.431], [7.977, 1.956, 10.023], [3.983, 5.88, 2.306], [10.41, 2.07, 2.783], [10.055, 9.03, 6.574], [8.251, 9.607, 1.03], [3.1, 8.646, 1.515], [4.812, 5.496, 7.724], [8.171, 2.192, 5.252], [5.974, 0.448, 10.064], [1.939, 6.152, 0.692], [8.376, 10.733, 3.363], [1.89, 4.716, 8.465], [7.569, 9.949, 5.856], [0.15, 0.232, 10.688], [1.377, 2.92, 4.862], [10.424, 4.683, 3.97], [8.061, 6.634, 9.921], [10.429, 5.856, 1.513], [8.595, 7.272, 4.878], [1.225, 5.49, 5.745], [9.927, 3.429, 0.405], [10.938, 6.304, 9.841], [7.039, 4.537, 8.582], [1.782, 6.763, 3.309], [1.771, 4.177, 2.358], [6.028, 9.736, 2.694], [8.082, 4.769, 5.836], [4.501, 2.708, 1.483], [10.535, 8.249, 3.756], [2.106, 0.425, 5.808], [6.904, 3.969, 0.62]], "Si": [[7.11, 3.913, 4.825], [7.349, 10.492, 2.094], [8.481, 6.294, 6.153], [3.479, 1.528, 1.862], [1.706, 0.81, 10.572], [4.464, 9.654, 1.991], [2.341, 5.661, 2.263], [0.332, 6.682, 0.377], [2.541, 8.567, 8.096], [0.425, 4.178, 5.172], [7.27, 0.815, 9.12]], "Sn": [[6.289, 6.432, 8.807], [0.447, 10.695, 6.832], [1.564, 8.743, 2.909], [10.774, 3.891, 2.108], [9.216, 9.505, 4.743], [10.923, 5.061, 8.213], [3.605, 9.779, 5.419], [6.016, 2.239, 0.292], [4.607, 6.3, 4.218], [2.988, 5.336, 6.913], [5.607, 3.43, 7.799]], "Zn": [[8.556, 1.837, 3.21], [2.934, 3.022, 9.123], [9.339, 6.81, 3.003], [6.88, 4.993, 2.205], [10.341, 9.934, 0.956], [9.516, 2.227, 6.57]]}}, "structure_relaxed_by_dft": {"cubic_cell_side_angstrom": 10.955, "positions_angstrom": {"In": [[7.111, 7.84, 0.392], [4.614, 9.845, 9.634], [0.941, 1.019, 3.802], [0.461, 7.456, 5.749], [10.153, 1.936, 9.8], [8.401, 4.589, 10.306], [3.415, 2.247, 5.342], [6.691, 0.828, 5.734], [3.799, 7.143, 0.241], [7.943, 8.945, 7.696]], "O": [[2.89, 10.94, 9.926], [5.221, 8.904, 0.557], [4.729, 0.503, 5.485], [5.869, 3.164, 5.7], [1.178, 9.434, 8.152], [9.922, 6.34, 6.944], [3.736, 9.454, 7.421], [5.516, 6.296, 10.633], [1.721, 8.931, 5.027], [6.273, 5.265, 4.12], [3.194, 8.135, 9.496], [6.213, 8.521, 8.934], [3.623, 3.138, 7.209], [6.668, 1.535, 7.747], [10.622, 3.767, 6.528], [0.653, 10.405, 2.457], [7.087, 1.078, 1.67], [1.372, 2.128, 9.615], [7.383, 7.006, 7.112], [9.601, 3.749, 8.813], [4.824, 2.933, 9.608], [10.385, 0.193, 5.114], [7.666, 6.725, 2.023], [3.632, 4.833, 5.091], [2.167, 7.219, 7.224], [4.275, 0.195, 1.395], [3.03, 1.56, 3.409], [0.299, 8.195, 0.884], [7.604, 3.497, 3.298], [4.551, 7.896, 5.242], [8.275, 10.562, 8.837], [2.082, 1.511, 1.044], [10.354, 1.11, 7.806], [3.542, 9.759, 3.428], [7.959, 1.951, 10.016], [3.978, 5.877, 2.298], [10.405, 2.054, 2.782], [10.035, 9.01, 6.589], [8.245, 9.598, 1.026], [3.093, 8.624, 1.516], [4.8, 5.504, 7.706], [8.139, 2.211, 5.255], [5.963, 0.448, 10.043], [1.927, 6.137, 0.68], [8.348, 10.708, 3.373], [1.883, 4.705, 8.45], [7.555, 9.913, 5.877], [0.145, 0.23, 10.682], [1.385, 2.915, 4.849], [10.401, 4.669, 3.955], [8.061, 6.659, 9.882], [10.402, 5.841, 1.502], [8.568, 7.26, 4.851], [1.228, 5.487, 5.726], [9.92, 3.427, 0.395], [10.905, 6.283, 9.814], [7.034, 4.538, 8.565], [1.76, 6.741, 3.29], [1.774, 4.152, 2.331], [6.018, 9.706, 2.688], [8.072, 4.75, 5.833], [4.514, 2.721, 1.491], [10.517, 8.24, 3.75], [2.099, 0.424, 5.818], [6.906, 3.975, 0.606]], "Si": [[7.12, 3.87, 4.821], [7.333, 10.476, 2.092], [8.46, 6.279, 6.129], [3.484, 1.541, 1.862], [1.696, 0.815, 10.561], [4.455, 9.638, 1.987], [2.335, 5.642, 2.251], [0.325, 6.669, 0.369], [2.526, 8.557, 8.097], [0.428, 4.17, 5.156], [7.267, 0.802, 9.107]], "Sn": [[6.278, 6.432, 8.778], [0.432, 10.693, 6.832], [1.559, 8.727, 2.905], [10.758, 3.873, 2.103], [9.194, 9.48, 4.747], [10.9, 5.044, 8.192], [3.593, 9.763, 5.416], [6.02, 2.245, 0.286], [4.62, 6.278, 4.213], [2.979, 5.336, 6.904], [5.605, 3.423, 7.785]], "Zn": [[8.554, 1.823, 3.192], [2.928, 3.014, 9.112], [9.327, 6.81, 2.979], [6.879, 4.989, 2.196], [10.315, 9.916, 0.962], [9.457, 2.267, 6.605]]}}, "run_times": ["r²SCAN response to a field in our DFT code, 4 runs (103 atoms): 26 to 37 s each on one H100."]}